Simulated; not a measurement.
{"formula": "CdGeN2", "space_group": "Pna2_1", "property": "Pockels effect", "method": {"name": "r²SCAN perturbation theory for χ⁽²⁾, the Raman tensors, the Born charges and the vibrations at Γ, in a clamped cell at 0 K and at low optical frequency", "program": "The DFT code, with our own scripts for combining those by Veithen, Gonze and Ghosez's formula", "known_error": "In our tests on three crystals whose gaps in r²SCAN are under 1.5 eV, CdSe's r was 0.9 times the measured one, GaAs's 1.4 times, and CuCl's had the wrong sign."}, "notes": ["r is in Voigt's notation, with x, y and z along a, b and c. Symmetry gives the entries that aren't listed, and all change sign in the inverted crystal.", "Each largest value is over all polarisations of the light and directions of the field. The field's sense, which isn't given, is the one that makes r positive, and its parts' signs follow that.", "A field E changes the refractive index n by −n³rE/2.", "The remaining notes are on the crystal's structure and ground state.", "The gap in r²SCAN is typically 20 to 30% too narrow, by our tests."], "values": {"largest_r_pm_per_V": 0.5, "largest_n3r_pm_per_V": 7.31, "largest_n3r_over_the_permittivity_along_the_field_pm_per_V": 0.62, "of_the_largest_r": {"light_polarised": "along a", "field": "along c", "electrons_part_pm_per_V": 0.04, "ions_part_pm_per_V": 0.46, "clamped_permittivity_along_the_field": 11.9, "vibrations_that_give_most": [{"frequency_cm-1": 537, "part_pm_per_V": 0.29, "kinetic_energy": "82% on N and 17% on Ge"}, {"frequency_cm-1": 181, "part_pm_per_V": 0.07, "kinetic_energy": "70% on Ge and 20% on Cd"}, {"frequency_cm-1": 560, "part_pm_per_V": 0.06, "kinetic_energy": "99% on N"}]}, "r_pm_per_V": {"r13": -0.5, "r42": 0.23, "r51": -0.18, "r33": -0.1, "r23": -0.01}, "electrons_parts_pm_per_V": {"r13": -0.04, "r42": 0.51, "r51": -0.04, "r33": -0.41, "r23": 0.51}, "ions_parts_pm_per_V": {"r13": -0.46, "r42": -0.29, "r51": -0.14, "r33": 0.31, "r23": -0.53}, "refractive_indices_for_light_polarised": {"along a": 2.444, "along b": 2.483, "along c": 2.48}}, "structure": {"cell": {"a": 5.613, "b": 6.891, "c": 5.425}, "sites": [["Cd", "4a", 0.0789, 0.1236, 0], ["Ge", "4a", 0.0662, 0.6254, 0.0033], ["N", "4a", 0.0475, 0.5928, 0.3435], ["N", "4a", 0.1143, 0.1576, 0.4151]], "relaxed_in": "r²SCAN", "starting_structure": "a calculated one from the Materials Project"}, "ground_state": {"method": "r²SCAN", "program": "dft", "energy_above_hull_meV_per_atom": 0, "magnetic_order": "none"}, "notes_on_the_results": {"notes": ["The electrons' response keeps r²SCAN's own gap, which is about 1.5 eV on its k-mesh, though a mesh can miss the band edges. The cell is clamped, as above its acoustic resonances, so the part that a piezoelectric strain adds is left out.", "The product n³r is largest for about the same light and field as r.", "The ratio of n³r to the clamped permittivity along the field is largest for about the same light and field as r."]}, "run_times": {"this_property": ["r²SCAN DFPT Raman tensors and χ⁽²⁾ with their ground state (16 atoms, 80 k-points, 567-point k-mesh for the density and further k-points of its own for the field's response): 13 min on 16 vCPUs (AMD EPYC).", "r²SCAN DFPT Γ-point phonons, permittivity and Born charges with their ground state (16 atoms, 120 k-points, further k-points of its own for the field's response): 9 s on one H100 GPU.", "Together these used 3.5 vCPU-hours and 9 s of an H100."]}}